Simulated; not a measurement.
{"formula": "Ca8Mg2Sn", "space_group": "Immm", "property": "relaxed structure and formation energy", "method": {"name": "r²SCAN", "program": "dft", "known_error": "On alloys and other crystals with few anions or none in our tests, it missed measured formation enthalpies by 0.05 eV per atom and volumes by 1.5% on average. Its competing phases and elements may have used any of our builds. Put on one zero, their energies agreed within 0.13 meV per atom in nine of ten, but about one magnetic run in fifty ended in another state."}, "notes": ["A learned potential took the relaxation's first steps, and DFT finished it. No distortion of lower symmetry was looked for, except any that an order of spins or orbitals brings, so the crystal may be unstable against one.", "The values with spin–orbit coupling rest on a further run, with no atom moved. All the others leave it out.", "The hull is built from a list of measured and predicted phases of these elements, in the same method. Most of those were relaxed by a learned potential and then loosely by DFT, which in a few left the potential's cell as it was.", "The states at the Fermi level are averaged over about 0.1 eV.", "A label such as Ca1 counts that element's sites, in the structure's order.", "The formation energy is relative to fcc Ca, hcp Mg and grey Sn.", "Our list of phases has no other structure of this formula, so none was compared.", "r²SCAN puts grey tin, the reference for Sn, about 0.1 eV per atom too far below white tin, the metal (against the real difference in Mehl et al., arXiv:2010.07168). So a metal's formation energy can be about 0.1 eV too high for each Sn atom, as our fit to measured intermetallics also finds, with a wide scatter. That changes its energy above the hull only where elemental Sn is a competing phase."], "caution": "Some of these results are doubtful; see the notes after them.", "structure": {"cell": {"a": 5.687, "b": 7.969, "c": 17.384}, "sites": [["Ca", "4g", 0, 0.2606, 0], ["Ca", "4i", 0, 0, 0.1812], ["Ca", "8l", 0, 0.2366, 0.3582], ["Mg", "4j", 0.5, 0, 0.3169], ["Sn", "2b", 0, 0.5, 0.5]], "relaxed_in": "r²SCAN", "before_relaxation": {"source": "a calculated one from the Alexandria database", "space_group": "Immm", "cell": {"a": 5.398, "b": 8.678, "c": 16.387}, "sites": [["Ca", "4g", 0, 0.2947, 0], ["Ca", "4i", 0, 0, 0.1502], ["Ca", "8l", 0, 0.2269, 0.344], ["Mg", "4j", 0.5, 0, 0.3124], ["Sn", "2b", 0, 0.5, 0.5]]}}, "values": {"formation_energy_eV_per_atom": -0.151, "energy_above_hull_meV_per_atom": 94, "cohesive_energy_eV_per_atom": 2.27, "band_gap_eV": 0.0, "states_at_fermi_level_per_eV_per_atom": 0.66, "unenhanced_sommerfeld_coefficient_mJ_per_K2_per_mol_of_atoms": 1.56, "density_g_per_cm3": 2.06, "volume_Å3_per_atom": 35.81, "magnetic_order": "none", "formation_energy_with_spin_orbit_eV_per_atom": -0.151, "band_gap_with_spin_orbit_eV": 0.0, "states_at_fermi_level_with_spin_orbit_per_eV_per_atom": 0.66, "dimensions_of_bonding": 3, "is_polar": false, "nearest_neighbours_Å": {"Ca–Sn": 3.24, "Ca–Mg": 3.49, "Ca–Ca": 3.6}, "neighbours": {"Ca1": "2 Sn at 3.52 Å, 2 Mg at 3.71 Å and 8 Ca at 3.76 to 4.15 Å", "Ca2": "8 Ca (4 at 3.60, 2 at 3.61 and 2 at 3.77 Å) and 4 Mg (2 at 3.70 and 2 at 3.98 Å)", "Ca3": "1 Sn at 3.24 Å, 3 Mg (2 at 3.49 and 1 at 3.70 Å) and 6 Ca at 3.60 to 3.77 Å", "Mg": "12 Ca at 3.49 to 3.98 Å [anticuboctahedron]", "Sn": "8 Ca (4 at 3.24 and 4 at 3.52 Å) [cube]"}, "lowest_mixture_of_other_formulas": [{"formula": "Ca", "share_of_atoms": 0.455}, {"formula": "CaMg2", "space_group": "P6_3/mmc", "share_of_atoms": 0.273, "formation_energy_eV_per_atom": -0.131, "structure_is_from": "the Materials Project"}, {"formula": "Ca2Sn", "space_group": "Pnma", "share_of_atoms": 0.273, "formation_energy_eV_per_atom": -0.766, "structure_is_from": "the Materials Project"}], "energy_above_that_mixture_meV_per_atom": 94}, "notes_on_the_results": {"notes": ["The crystal's relaxation moved far from the starting structure.", "The relaxation ended with a net 0.16 μB in its cell of 11 atoms, which counts as only a trace, so the final run had no spin."]}, "run_times": {"relaxation_and_ground_state": ["The learned potential PET-MAD, first guess at the structure, which DFT may not use (11 atoms): 17 s on 4 vCPUs (Intel Xeon).", "r²SCAN single point, 3 runs (11 atoms): from 12 s (72 k-points, light settings) to 25 s (72 k-points, spin-polarised, light settings) on 4 vCPUs, summing to 57 s.", "r²SCAN relaxation, 4 runs (11 atoms): from 16 s (240 k-points, 4 steps) to 77 s (120 k-points, spin-polarised, 10 steps) on 16 vCPUs (AMD EPYC), summing to 2.8 min.", "r²SCAN single point with band energies (11 atoms, 135 k-points, bands at 116 k-points): 13 s on 16 vCPUs (AMD EPYC).", "r²SCAN single point with density of states (11 atoms, 48 k-points, 384-point k-mesh for the density of states): 10 s on 16 vCPUs (AMD EPYC).", "r²SCAN+SOC single point with density of states (11 atoms, 48 k-points, 384-point k-mesh for the density of states): 36 s on 16 vCPUs (AMD EPYC).", "Together these used 66 vCPU-minutes."]}}